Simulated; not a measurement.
{"formula": "K2TlGaO4", "space_group": "I-4", "property": "band gap", "method": {"name": "HSE06, without phonons or spin–orbit coupling, but for the values that name the coupling", "program": "dft", "known_error": "In our tests on 31 oxides and halides of Zn, Cd, Ga, In, Ge, Sn or Sb, HSE06's gap was nearly always narrower than the measured one, by 0.55 eV on average."}, "notes": ["The change that spin–orbit coupling makes to the gap is from HSE06 made self-consistent with it."], "structure": {"cell": {"a": 5.946, "c": 7.631}, "sites": [["K", "2a", 0, 0, 0], ["K", "2c", 0, 0.5, 0.25], ["Tl", "2b", 0, 0, 0.5], ["Ga", "2d", 0, 0.5, 0.75], ["O", "8g", 0.1582, 0.2783, 0.6313]], "relaxed_in": "r²SCAN", "starting_structure": "a calculated one from the Alexandria database"}, "values": {"band_gap_eV": 2.8, "gap_type": "direct", "valence_top_at": "Γ", "conduction_bottom_at": "Γ", "least_direct_gap_eV": 2.8, "band_gap_with_spin_orbit_eV": 2.81, "least_direct_gap_with_spin_orbit_eV": 2.81}, "ground_state": {"method": "r²SCAN", "program": "dft", "energy_above_hull_meV_per_atom": 50, "band_gap_eV": 1.84, "band_gap_with_spin_orbit_eV": 1.85, "magnetic_order": "none"}, "run_times": {"this_property": ["HSE06 single point, 2 runs (8 atoms): 8 s (3×3×3 k-mesh) and 22 s (4×4×4 k-mesh) on 16 vCPUs (Intel Xeon).", "HSE06+SOC single point (8 atoms, 3×3×3 k-mesh): 65 s on 16 vCPUs (Intel Xeon).", "Together these used 25 vCPU-minutes."]}}